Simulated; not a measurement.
{"formula": "Rb2SiF6", "space_group": "Fm-3m", "property": "refractive index and optical absorption", "method": {"name": "r²SCAN by independent particles, moved to HSE06's gap, without excitons, local fields, phonons or spin–orbit coupling", "program": "dft", "known_error": "In our tests on 54 crystals with direct gaps over 1.2 eV, it missed the refractive index measured below the gap by 3% on average, while Abbe numbers were about a quarter too high, and absorption near the edge was often only half the measured."}, "notes": ["The onsets rest on HSE06's gap, which is too narrow in such halides, and leave out excitons, which lower a real edge and so take back part of that error. In our tests on five, that gap lay from 1.5 eV under the measured edge of absorption to 0.3 above it.", "The remaining notes are on the crystal's structure and ground state.", "The gap of a halide in r²SCAN is typically 25 to 35% too narrow, by our tests."], "structure": {"cell": {"a": 8.406}, "sites": [["Rb", "8c", 0.25, 0.25, 0.25], ["Si", "4a", 0, 0, 0], ["F", "24e", 0.202, 0, 0]], "relaxed_in": "r²SCAN", "starting_structure": "a calculated one from the Materials Project"}, "values": {"refractive_index_at_long_wavelengths": 1.38, "electronic_permittivity": 1.91, "refractive_index_at_589_nm": 1.39, "abbe_number": 130, "onset_of_direct_absorption_at_1_per_μm_eV": 10.23, "onset_above_band_gap_eV": 0.66, "onset_of_direct_absorption_at_10_per_μm_eV": 10.68, "direct_absorption_at_589_nm_per_μm": 0, "efficiency_of_an_ideal_solar_cell_0.5_μm_thick_by_direct_absorption_percent": 0.0}, "measured": ["Measured: refractive index 1.3534 (at 589 nm)."], "ground_state": {"method": "r²SCAN", "program": "dft", "energy_above_hull_meV_per_atom": 0, "magnetic_order": "none"}, "notes_on_the_results": {"notes": ["Every transition is moved up by 1.29 eV, which makes the least direct gap 9.58 eV, as in HSE06. That is also its band gap.", "The transition across r²SCAN's least direct gap, at Γ, is forbidden or nearly so: its Kane energy 2|p|²/m is under 0.01 eV. The first transition at that point whose mean Kane energy is 1 eV or more lies 0.67 eV higher.", "Direct absorption that is under 1 per μm, but can still matter in a thick piece, begins at the least direct gap of 9.58 eV.", "Up to 17 eV, the mean ε₂, smoothed, has peaks of 0.49 at 11.7 eV, 1.7 at 13.3 eV, 1.7 at 14.1 eV and 1.3 at 15.8 eV."]}, "run_times": {"this_property": ["HSE06 single point (9 atoms, 4×4×4 k-mesh): 8 s on 16 vCPUs (AMD EPYC).", "r²SCAN single point with independent-particle optics, 2 runs (9 atoms, 5×5×5 k-mesh): 5 s (1 k-point for the optics, 25 empty bands) and 19 s (38 empty bands) on 4 vCPUs (AMD EPYC).", "Together these used 3.7 vCPU-minutes."]}}